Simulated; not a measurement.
{"formula": "K2LiAlH6", "space_group": "R-3m", "property": "point defect", "of": {"defect": "Li on K's site", "site": ["K", "6c", 0, 0, 0.2863]}, "method": {"name": "HSE06 supercell at one k-point, with the atoms held where r²SCAN left them after a search in PBEsol, and corrected for its size", "program": "VASP 6.6.1, with our DFT code for the band gap and the permittivities, and pydefect 0.10.1 for the correction"}, "notes": ["An electron that might trap itself beside it wasn't sought. This Li has no valence electron left to give once the defect's charge is 0, so at +2 the further holes are on the host's atoms. Only the nearest neighbours are listed, so longer bonds may be left out.", "The remaining notes are on the crystal's structure and ground state.", "The gap in r²SCAN is typically 20 to 30% too narrow, by our tests."], "caution": "Some of these results are doubtful; see the notes after them.", "values": {"host_band_gap_eV": 3.69, "stable_charges": [2, 0], "transition_levels": [{"charges": "+2/0", "above_valence_band_eV": 1.22, "below_conduction_band_eV": 2.46}]}, "structure": {"cell": {"a": 5.564, "c": 27.142}, "sites": [["K", "6c", 0, 0, 0.127], ["K", "6c", 0, 0, 0.2863], ["Li", "6c", 0, 0, 0.4075], ["Al", "3a", 0, 0, 0], ["Al", "3b", 0, 0, 0.5], ["H", "18h", 0.1445, 0.8555, 0.4608], ["H", "18h", 0.1512, 0.8488, 0.0372]], "relaxed_in": "r²SCAN", "starting_structure": "a calculated one from the Materials Project"}, "ground_state": {"method": "r²SCAN", "program": "our DFT code", "energy_above_hull_meV_per_atom": 0, "magnetic_order": "none"}, "notes_on_the_results": {"notes": ["Charges from +2 to −2 were calculated, in a supercell of 60 atoms whose images lie 9.6 Å apart. There, at one mean-value k-point, away from Γ, VASP relaxed 21 defect structures with PBEsol, and then, with r²SCAN, the best at each charge that the defect held. A relaxation stops, often at its first step in the second functional, once it is predicted to gain under 4 meV more in the first or 8 meV in the second, and that gain is counted. One that runs out of steps may have up to 50 meV left. The size correction (after Kumagai and Oba) uses a static permittivity of 7.5 to 8.3 by axis. Of two sites it is on the one that is lowest at a charge of 0, by 0.15 eV in PBEsol. Its other charges were started only there, and on another site its levels may differ.", "VASP then ran HSE06 on five of the defect's structures and on the perfect cell, with the atoms held. Those are the states that were stable in r²SCAN or might become so, and the hybrid hasn't tested any other charge. The valence-band top is the perfect cell's highest level, moved by r²SCAN's step from its k-point to the true top, and the gap of 3.7 eV is HSE06's by our DFT code.", "As the Fermi level rises through the gap, the defect's charge goes from +2 to 0. (+2/0) lies 1.22 eV above the valence-band top and 2.46 eV below the conduction-band bottom. It takes more than one electron at once (negative U), and there the charge +1 lies 1.17 eV higher. No negative state was found to be stable in the gap (though the crossing (0/−1) lies only 0.27 eV inside the conduction band).", "Counting from the valence-band top, the study from r²SCAN's energies, in the same gap, has (+2/0) at 1.08 eV.", "At a charge of 0, it has 8 H at 2.02 to 3.03 Å and 2 Li at 2.80 Å, where K had 12 H at 2.80 to 2.88 Å and 4 Li at 3.29 Å (of which 2 Li are now 3.80 to 3.84 Å away and 4 H are now 3.57 to 3.72 Å away), and lies 1.0 Å off the site. At a charge of +2, it has 9 H at 1.96 to 2.90 Å and 2 Li at 2.66 to 2.75 Å, where K had 12 H at 2.80 to 2.88 Å and 4 Li at 3.29 Å (of which 2 Li are now 4.08 Å away and 3 H are now 3.10 to 3.82 Å away), and lies 1.2 Å off the site, and 2 H atoms have moved 2.3 Å towards the defect's site, and two H have formed a bond of 0.77 Å.", "Not every starting structure settled in the search for a distortion that traps a hole at a charge of 0, so a lower state at a charge of +1 may have been missed.", "HSE06 often makes so wide a gap too narrow, by a few tenths of an eV or, in the widest, by over 2 eV, so levels may lie further from one edge or both than is given, and one just inside the true gap may be missed."], "on_the_method": {"known_error": "This sort of defect wasn't checked systematically, but donors' levels deeper than 0.1 eV were 0.3 eV from measured ones on average, and anion vacancies' 0.5 eV."}}, "run_times": {"this_property": ["Our DFT code, r²SCAN single point (20 atoms, 32 k-points): 5 s on 4 vCPUs (AMD EPYC).", "Our DFT code, HSE06 single point with band energies (20 atoms, 25 k-points, bands at 1 k-point): 47 s on 16 vCPUs (AMD EPYC).", "Our DFT code, r²SCAN single point with band energies (20 atoms, 108 k-points, bands at 4 k-points): 7 s on 4 vCPUs (AMD EPYC).", "Our DFT code, r²SCAN DFPT Γ-point phonons, permittivity and Born charges with their ground state (20 atoms, 32 k-points, further k-points of its own for the field's response): 18 s on 16 vCPUs (AMD EPYC).", "pydefect, finite-size charge corrections, 29 runs: 2 to 3 s each on 4 vCPUs, summing to 69 s.", "Its runs, timed or not, include those on the perfect crystal, and the semilocal search for the defect's structures."]}}